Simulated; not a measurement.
{"formula": "La3Ir2In3", "space_group": "C2/m", "property": "Bader charges", "method": {"name": "r²SCAN, with Bader's analysis of the density", "program": "our DFT code", "known_error": "In our tests on over 100 crystals, our DFT code's and VASP's mean charges of an element differed by 0.01 e in the median, and by about 0.3 e at most, in perchlorates, where our DFT code's match a calculation with all the electrons."}, "notes": ["Sites are numbered by element in the order of the structure's list, and are given only where an element's atoms differ by 0.05 e or more.", "A Bader charge is not an oxidation state: in a salt it's usually smaller, and in an alloy it also counts how the atoms share the space.", "Our own script averages the atoms' charges, and gives any maximum of the density on a bond between two like atoms of a non-metal or metalloid to those atoms.", "Electrons between the atoms, as in an electride, count as an atom's unless the density has a maximum there.", "The values leave out spin–orbit coupling."], "structure": {"cell": {"a": 16.901, "b": 4.798, "c": 5.298, "beta": 100.69}, "sites": [["La", "2a", 0, 0, 0], ["La", "4i", 0.1682, 0, 0.5813], ["Ir", "4i", 0.2113, 0, 0.1041], ["In", "2d", 0, 0.5, 0.5], ["In", "4i", 0.3637, 0, 0.943]], "relaxed_in": "r²SCAN", "starting_structure": "a calculated one from the Alexandria database"}, "values": {"mean_charges_e": {"La": 1.37, "Ir": -1.42, "In": -0.42}, "charges_of_unlike_sites_e": {"In1": -1.08, "In2": -0.09}, "mean_basin_volumes_Å3": {"La": 24.0, "Ir": 25.7, "In": 29.2}}, "ground_state": {"method": "r²SCAN", "program": "our DFT code", "energy_above_hull_meV_per_atom": 24, "magnetic_order": "none"}, "run_times": {"this_property": ["Our DFT code, r²SCAN single point with Bader charges (8 atoms, 450 k-points): 15 s on 16 vCPUs (AMD EPYC)."]}}